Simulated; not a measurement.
{"formula": "LaY15O24", "space_group": "C2", "property": "electronic permittivity and Born charges", "method": {"name": "HSE06 perturbation theory, with the ions held, on the structure from r²SCAN", "program": "dft", "known_error": "In our tests of HSE06 on 19 crystals without moments, the electronic permittivity was typically 2% from the measured one, and at worst 35% too low."}, "notes": ["The indices and the reflectance, at normal incidence, hold well below the gap and above the vibrations, and the polarisability is by Clausius and Mossotti's relation. A single permittivity is a mean over directions, and the single index and the reflectance follow from the mean electronic permittivity. The principal indices are listed lowest first, and the birefringence is their spread.", "Tensors have x along a and y in the plane of a and b, and a Born tensor is that of the atom at its site's listed position, with a row for each direction of the field. An element's sites are numbered in the structure's order.", "The structure's stability wasn't tested in HSE06.", "The remaining notes are on the crystal's structure and ground state.", "The gap in r²SCAN is typically 20 to 30% too narrow, by our tests."], "structure": {"cell": {"a": 15.03, "b": 10.663, "c": 10.654, "beta": 134.82}, "sites": [["La", "2a", 0, 0.0006, 0], ["Y", "2a", 0, 0.5058, 0], ["Y", "2b", 0, 0.4396, 0.5], ["Y", "2b", 0, 0.9404, 0.5], ["Y", "4c", 0.0324, 0.7202, 0.2847], ["Y", "4c", 0.0342, 0.2244, 0.7833], ["Y", "4c", 0.2473, 0.2197, 0.745], ["Y", "4c", 0.2476, 0.4712, 0.5282], ["Y", "4c", 0.2491, 0.4733, 0.033], ["Y", "4c", 0.2486, 0.7244, 0.7482], ["O", "4c", 0.1087, 0.0923, 0.7068], ["O", "4c", 0.1094, 0.3534, 0.0115], ["O", "4c", 0.1092, 0.5925, 0.5117], ["O", "4c", 0.1159, 0.8459, 0.2209], ["O", "4c", 0.117, 0.3217, 0.4773], ["O", "4c", 0.1201, 0.6255, 0.981], ["O", "4c", 0.1195, 0.8224, 0.7605], ["O", "4c", 0.1243, 0.1264, 0.2712], ["O", "4c", 0.1506, 0.5792, 0.2806], ["O", "4c", 0.151, 0.8633, 0.5222], ["O", "4c", 0.1537, 0.3634, 0.7831], ["O", "4c", 0.158, 0.0887, 0.0239]], "relaxed_in": "r²SCAN", "starting_structure": "a guess, made by putting other elements into another crystal's structure, and relaxing or resizing it with learned potentials"}, "values": {"electronic_permittivity": 3.57, "refractive_index": 1.89, "principal_refractive_indices": [1.887, 1.889, 1.89], "birefringence": 0.002, "reflectance_below_the_gap": 0.095, "electronic_polarisability_Å3_per_formula_unit": 66.7, "electronic_permittivity_tensor": [[3.56, 0, 0], [0, 3.57, 0], [0, 0, 3.57]], "born_charges_e": [{"site": "La", "mean": 3.91, "tensor": [[3.53, 0, 0.19], [0, 3.83, 0], [0.14, 0, 4.38]]}, {"site": "Y1", "mean": 3.59, "tensor": [[4.0, 0, 0.14], [0, 3.42, 0], [0.18, 0, 3.34]]}, {"site": "Y2", "mean": 3.59, "tensor": [[4.03, 0, 0.13], [0, 3.47, 0], [0.16, 0, 3.27]]}, {"site": "Y3", "mean": 3.58, "tensor": [[3.31, 0, 0.19], [0, 3.44, 0], [0.15, 0, 4.0]]}, {"site": "Y4", "mean": 3.59, "tensor": [[3.65, -0.26, -0.17], [-0.2, 3.5, 0.22], [-0.2, 0.23, 3.63]]}, {"site": "Y5", "mean": 3.59, "tensor": [[3.61, 0.27, -0.17], [0.23, 3.51, -0.23], [-0.17, -0.27, 3.65]]}, {"site": "Y6", "mean": 3.73, "tensor": [[4.18, -0.02, 0.01], [0.08, 3.74, -0.62], [-0.02, -0.59, 3.28]]}, {"site": "Y7", "mean": 3.6, "tensor": [[3.49, -0.22, 0.02], [-0.26, 3.81, -0.28], [0.03, -0.25, 3.5]]}, {"site": "Y8", "mean": 3.59, "tensor": [[3.48, 0.29, 0], [0.27, 3.86, 0.26], [0.01, 0.21, 3.44]]}, {"site": "Y9", "mean": 3.72, "tensor": [[3.26, -0.61, -0.04], [-0.58, 3.72, -0.01], [0.01, -0.07, 4.17]]}, {"site": "O1", "mean": -2.42, "tensor": [[-2.27, -0.03, 0.02], [0, -2.66, -0.24], [0.04, -0.34, -2.33]]}, {"site": "O2", "mean": -2.41, "tensor": [[-2.34, 0.31, 0.04], [0.23, -2.66, -0.01], [0.01, 0.02, -2.24]]}, {"site": "O3", "mean": -2.42, "tensor": [[-2.32, -0.32, 0.05], [-0.24, -2.66, 0.02], [0.01, -0.02, -2.27]]}, {"site": "O4", "mean": -2.5, "tensor": [[-2.32, 0.02, 0.01], [-0.01, -2.77, 0.36], [0.04, 0.4, -2.4]]}, {"site": "O5", "mean": -2.43, "tensor": [[-2.29, -0.06, -0.14], [-0.12, -2.32, -0.18], [-0.23, -0.17, -2.67]]}, {"site": "O6", "mean": -2.41, "tensor": [[-2.26, 0.07, -0.15], [0.13, -2.31, 0.16], [-0.23, 0.16, -2.67]]}, {"site": "O7", "mean": -2.41, "tensor": [[-2.66, -0.17, -0.23], [-0.17, -2.32, -0.14], [-0.15, -0.1, -2.25]]}, {"site": "O8", "mean": -2.44, "tensor": [[-2.63, 0.18, -0.22], [0.18, -2.34, 0.1], [-0.15, 0.03, -2.35]]}, {"site": "O9", "mean": -2.43, "tensor": [[-2.28, -0.1, 0.15], [-0.14, -2.27, 0.22], [0.19, 0.16, -2.73]]}, {"site": "O10", "mean": -2.42, "tensor": [[-2.69, -0.12, 0.18], [-0.21, -2.27, 0.16], [0.13, 0.12, -2.3]]}, {"site": "O11", "mean": -2.41, "tensor": [[-2.3, 0.09, 0.16], [0.12, -2.28, -0.23], [0.19, -0.15, -2.64]]}, {"site": "O12", "mean": -2.47, "tensor": [[-2.76, 0.1, 0.19], [0.17, -2.34, -0.17], [0.16, -0.12, -2.32]]}]}, "ground_state": {"method": "r²SCAN", "program": "dft", "energy_above_hull_meV_per_atom": 7, "magnetic_order": "none"}, "run_times": {"this_property": ["HSE06 single point (40 atoms, 4 k-points): 30 s on 16 vCPUs (Intel Xeon).", "HSE06 DFPT permittivity and Born charges with their ground state (40 atoms, 4 k-points, further k-points of its own for the field's response): 3.4 min on 16 vCPUs (Intel Xeon).", "Together these used 63 vCPU-minutes."]}}